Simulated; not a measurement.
{"formula": "GaAlBi", "space_group": "P2_1/m", "property": "electric field gradients and quadrupole couplings", "method": {"name": "r²SCAN", "program": "dft", "known_error": "In our tests on 74 crystals, 83 quadrupole couplings of various elements lay typically 10% from the measured ones, and within 25% four times in five, though small ones can be far off."}, "notes": ["The gradients are for atoms at rest. Vzz is the tensor's principal value of largest size. A coupling is the size of eQVzz/h, for the isotope's tabulated quadrupole moment Q (Stone, IAEA, INDC(NDS)-0833, 2021, and for Bi arXiv:2503.19488). The gradients are calculated with harder PAW data than usual, which can change the gradients at elements other than Bi by about a tenth.", "Spin–orbit coupling is left out, which can move the gradients at and beside Bi. In our tests it moved some heavy elements' by next to nothing, and Bi's in Bi₂Se₃ by over half."], "caution": "Some of these results are doubtful; see the notes after them.", "structure": {"cell": {"a": 5.375, "b": 4.158, "c": 6.493, "beta": 104.78}, "sites": [["Ga", "2e", 0.1522, 0.25, 0.0588], ["Al", "2e", 0.6643, 0.25, 0.1322], ["Bi", "2e", 0.2648, 0.25, 0.5187]], "relaxed_in": "r²SCAN", "starting_structure": "a calculated one from the Alexandria database"}, "values": {"sites": {"Ga": {"Vzz_1e21_V_per_m2": 5.65, "asymmetry": 0.24, "isotope": "69Ga", "quadrupole_coupling_size_MHz": 23.4, "highest_NQR_line_MHz": 11.8}, "Al": {"Vzz_1e21_V_per_m2": 1.48, "asymmetry": 0.02, "isotope": "27Al", "quadrupole_coupling_size_MHz": 5.26, "highest_NQR_line_MHz": 1.58}, "Bi": {"Vzz_1e21_V_per_m2": 32.2, "asymmetry": 0.68, "Vzz_axis": "along a", "isotope": "209Bi", "quadrupole_coupling_size_MHz": 328, "highest_NQR_line_MHz": 52.6}}}, "ground_state": {"method": "r²SCAN", "program": "dft", "energy_above_hull_meV_per_atom": 155, "magnetic_order": "none"}, "notes_on_the_results": {"notes": ["By Löwdin's projections, Bi's p orbital along the axis of Vzz holds 0.96 electrons, and the two across it 1.05 each on average. These counts move charge from anions to cations, so they compare only between sites with like neighbours, and to about 0.03 electron. In our tests an imbalance of under 0.2 electron followed the gradient poorly.", "At Ga and Al, a coarser mesh of k-points may change the gradient by up to a quarter, or by 0.04 × 10²¹ V/m² where it is small."]}, "run_times": {"this_property": ["r²SCAN single point with electric field gradients, 2 runs (6 atoms, 800 eV cutoff): 30 s (1,300 k-points) and 68 s (2,772 k-points) on 16 vCPUs (AMD EPYC).", "r²SCAN single point (6 atoms, 648 k-points): 24 s on 4 vCPUs (AMD EPYC).", "Together these used 28 vCPU-minutes."]}}